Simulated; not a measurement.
{"formula": "GaAl3N4", "space_group": "Pm", "property": "infrared spectrum", "method": {"name": "r²SCAN, from the harmonic vibrations at Γ and the Born charges", "program": "dft", "known_error": "In our tests of r²SCAN on 200 measured infrared and Raman lines of 41 crystals, half of the frequencies were within 1.6% and nine in ten within 7%, soft ones worst, but no intensity was compared with a measurement."}, "notes": ["By symmetry, the optical modes are 14A′ + 7A″, seen in both Raman and infrared spectra.", "The lines are at their harmonic, transverse frequencies. Stability away from Γ wasn't calculated. Only some are described one by one, mostly the strongest. Intensities are areas, averaged over directions and for a mole of the formula as it's written. A relative one has the largest as 100. Brackets give the direction of the field that is absorbed. Only the main shares of the kinetic energy are given. A line with no motion named may still stretch bonds.", "The remaining notes are on the crystal's structure and ground state.", "The gap in r²SCAN is typically 20 to 30% too narrow, by our tests."], "caution": "Some of these results are doubtful; see the notes after them.", "values": {"infrared_active_lines": 21, "strongest_line_cm-1": 605, "its_intensity_km_per_mol": 2087, "total_intensity_km_per_mol": 8111, "highest_polar_longitudinal_frequency_cm-1": 884, "lines": [{"frequency_cm-1": 181, "symmetry": "A″ (∥ b)", "relative_intensity": 0, "raman_active": true, "kinetic_energy": "Ga 50%, Al 31%, N 19%"}, {"frequency_cm-1": 592, "symmetry": "A″ (∥ b)", "relative_intensity": 27, "raman_active": true, "kinetic_energy": "N 87%", "motion": "stretches Ga–N"}, {"frequency_cm-1": 605, "symmetry": "A′ (⊥ b)", "relative_intensity": 100, "raman_active": true, "kinetic_energy": "N 62%, Al 37%", "motion": "stretches Al–N and Ga–N"}, {"frequency_cm-1": 614, "symmetry": "A′ (⊥ b)", "relative_intensity": 31, "raman_active": true, "kinetic_energy": "N 77%, Al 20%"}, {"frequency_cm-1": 644, "symmetry": "A′ (⊥ b)", "relative_intensity": 20, "raman_active": true, "kinetic_energy": "N 74%, Al 26%", "motion": "stretches Al–N"}, {"frequency_cm-1": 651, "symmetry": "A″ (∥ b)", "relative_intensity": 46, "raman_active": true, "kinetic_energy": "N 73%, Al 27%", "motion": "stretches Al–N"}, {"frequency_cm-1": 659, "symmetry": "A′ (⊥ b)", "relative_intensity": 82, "raman_active": true, "kinetic_energy": "N 69%, Al 31%", "motion": "stretches Al–N"}, {"frequency_cm-1": 680, "symmetry": "A″ (∥ b)", "relative_intensity": 45, "raman_active": true, "kinetic_energy": "N 73%, Al 27%", "motion": "stretches Al–N"}, {"frequency_cm-1": 685, "symmetry": "A′ (⊥ b)", "relative_intensity": 17, "raman_active": true, "kinetic_energy": "N 82%, Al 18%", "motion": "stretches Al–N"}, {"frequency_cm-1": 749, "symmetry": "A′ (⊥ b)", "relative_intensity": 3, "raman_active": true, "kinetic_energy": "N 92%", "motion": "stretches Al–N"}], "all_absorbing_lines_cm-1": [181, 208, 235, 254, 324, 366, 428, 504, 526, 592, 605, 614, 644, 651, 659, 663, 680, 685, 726, 730, 749], "their_relative_intensities": [0, 0, 0, 1, 0, 1, 2, 3, 3, 27, 100, 31, 20, 46, 82, 6, 45, 17, 1, 1, 3]}, "structure": {"cell": {"a": 5.038, "b": 3.125, "c": 5.41, "beta": 90.04}, "sites": [["Ga", "1a", 0, 0, 0], ["Al", "1a", 0.4985, 0, 0.3346], ["Al", "1b", 0.4988, 0.5, 0.8313], ["Al", "1b", 0.9993, 0.5, 0.4989], ["N", "1a", 0.3889, 0, 0.9999], ["N", "1a", 0.8762, 0, 0.3403], ["N", "1b", 0.3769, 0.5, 0.4991], ["N", "1b", 0.8742, 0.5, 0.8255]], "relaxed_in": "r²SCAN", "starting_structure": "a calculated one from the Materials Project"}, "ground_state": {"method": "r²SCAN", "program": "dft", "energy_above_hull_meV_per_atom": 4, "magnetic_order": "none"}, "notes_on_the_results": {"notes": ["The second strongest line, at 659 cm⁻¹, is 82% as strong as the strongest, so a small error could make them change places.", "The Born charges, as means over directions and each element's atoms, are 2.60 for Ga, 2.59 for Al and −2.60 for N."]}, "run_times": {"this_property": ["r²SCAN DFPT Γ-point phonons, permittivity and Born charges with their ground state (8 atoms, 108 k-points, 192-point k-mesh for the field's response in a reduced basis): 58 s on 16 vCPUs (AMD EPYC)."]}}